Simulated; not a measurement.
{"formula": "K2NpSnSe4", "space_group": "P2/m", "property": "band gap", "method": {"name": "HSE06, without phonons or spin–orbit coupling", "program": "dft", "known_error": "We have no test on such magnets, and in our tests on four magnetic dioxides of actinides HSE06 missed the measured gap by 0.3 eV on average."}, "notes": ["Whether the gap is direct is judged in the zone of the magnetic cell, which is twice as large as the crystal's primitive cell and folds its bands.", "Spin–orbit coupling, which is left out, splits a partly filled f shell, and may change this gap markedly.", "The remaining notes are on the crystal's structure and ground state.", "A partly filled 5f shell has several states in r²SCAN, and a calculation can end in one that is up to 0.1 eV per atom above the lowest, with another gap and another ranking of the magnetic orders.", "The ground state's moments on neptunium are the spins alone, without the orbital moments that spin–orbit coupling brings. The real moments on neptunium, and their order, may be quite different, or they may vanish.", "r²SCAN puts the filled 5f levels of neptunium too high and the empty ones too low, so the real gap may be much wider than r²SCAN's.", "r²SCAN+rVV10 can choose the wrong magnetic order, or give one to a crystal that really has none."], "structure": {"cell": {"a": 7.511, "b": 4.262, "c": 7.798, "beta": 107.71}, "sites": [["K", "1a", 0, 0, 0], ["K", "1e", 0.5, 0.5, 0], ["Np", "1f", 0, 0.5, 0.5], ["Sn", "1g", 0.5, 0, 0.5], ["Se", "2m", 0.2249, 0, 0.7065], ["Se", "2n", 0.2458, 0.5, 0.2926]], "relaxed_in": "r²SCAN+rVV10", "starting_structure": "a calculated one from the Alexandria database"}, "values": {"band_gap_eV": 0.99, "gap_type": "indirect", "least_direct_gap_eV": 1.1, "band_gap_with_spin_orbit_eV": null}, "ground_state": {"method": "r²SCAN+rVV10", "program": "dft", "energy_above_hull_meV_per_atom": 13, "band_gap_eV": 0.42, "band_gap_with_spin_orbit_eV": 0.41, "magnetic_order": "antiferromagnetic"}, "notes_on_the_results": {"notes": ["HSE06 with spin–orbit coupling isn't set up here for magnets. The change that the coupling makes in r²SCAN+rVV10 would leave a gap of 0.98 eV, but what it does to this partly filled shell there needn't hold in HSE06."]}, "run_times": {"this_property": ["HSE06 single point with band energies, 2 runs (16 atoms, 18 k-points, bands at 8 k-points, spin-polarised): 13 to 25 min each on 16 vCPUs (AMD EPYC).", "PBEsol+U single point, 2 runs (16 atoms, 6 k-points, spin-polarised): 11 s to 4.1 min each on 4 vCPUs.", "PBEsol+U search for the lowest filling of the orbitals (16 atoms, 6 k-points, spin-polarised, light settings): 3.5 min on 4 vCPUs (AMD EPYC).", "Together these used 11 vCPU-hours."]}}